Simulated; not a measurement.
{"material": "amorphous Be₀.₆Ta₀.₄O₁.₆ on GaN", "family": "amorphous insulators on GaN and silicon carbide", "design": {"channel": "GaN", "host": "Be", "guest": "Ta", "share": 0.4, "nitrogen": 0}, "what": "one periodic stack of amorphous Be₀.₆Ta₀.₄O₁.₆ and GaN(0001), with two interfaces", "formula": "Be27Ga120Ta18H18N120O81", "method": "Quenched from the melt with the learned potential PET-MAD, and partly relaxed in r²SCAN with the channel's inner planes held. The barriers use this stack's line-up, HSE06 edges for the channel, and dielectric-dependent PBE0 edges for the vibrating glass. The channel is two mirrored halves, whose backs are capped with hydrogen and face each other across a gap.", "check_against_measurements": {"summary": "Barriers for holes were compared with 18 photoemission values from three groups, mostly of simple oxides on GaN. A change of insulator within one group's values was 0.63 eV off, against 1.03 eV for predicting no change, but among the metal oxides alone it was hardly better than predicting no change. Barriers for electrons failed the same check (1.6 eV off, no better than no change), and oxynitrides, the interface's own dipole and the other properties are unchecked.", "properties": {"barrier for holes": {"bar": "missed, with an error in a change of 0.63 eV, where 0.5 was allowed and predicting no change gives 1.03", "least_change_taken_as_resolved": "0.65 eV"}}, "failed": {"barrier for electrons": "an error in a change of 1.63 eV, against a bar of 0.50 and 1.60 for predicting no change"}}, "known_limit": "Against 12 measured cases on GaN and SiC, ten of this method's conduction edges were within about 0.8 eV, as often high as low. MgO's was about 3 eV too low, and that of an oxide of Al and Ti 1.5 eV too high. So a change in the barrier for electrons between insulators was no better than predicting none.", "caveats": ["By our own rule, a cell is partly crystallised if its cations' strongest Bragg peak is over half a perfect crystal's. Glassy ones have 0.15 to 0.4 of it, and some lie between.", "The hybrid's gaps of these glasses can miss those of real films by about 2 eV either way. Silica's is 9.9 eV against a measured 8.9 (Afanas'ev and Stesmans, 2000), and MgO's barriers on GaN are 2.3 eV for holes and 0.1 for electrons, against a measured 1.2 and 2.8 (Supardan and colleagues, 2019)."], "quench_ps": 13.8, "partly_crystallised": false, "strongest_bragg_peak_of_the_cations": 0.153, "barriers_ev": {"electrons": 1.373, "holes": 1.695}, "r2scan_gap_at_one_k_point_ev": 2.212, "largest_force_left_ev_angstrom": 0.108, "structure_from_learned_potential": {"lattice_angstrom": [[9.567, 5.524, 0.0], [-9.567, 5.524, 0.0], [0.0, 0.0, 45.439]], "sites_fractional": [["Ga", 0.9975, 0.4989, 0.618], ["Ga", 0.1671, 0.836, 0.6179], ["Ga", 0.0044, 0.0087, 0.6173], ["Ga", 0.1664, 0.3366, 0.6151], ["Ga", 0.3293, 0.6676, 0.6165], ["Ga", 0.3307, 0.1673, 0.6153], ["Ga", 0.4991, 0.4998, 0.62], ["Ga", 0.6711, 0.8427, 0.6186], ["Ga", 0.5001, 0.0066, 0.6197], ["Ga", 0.6671, 0.3324, 0.6159], ["Ga", 0.8244, 0.6636, 0.6212], ["Ga", 0.8343, 0.1694, 0.6133], ["N", 0.1616, 0.667, 0.603], ["N", 0.3335, 0.0011, 0.6029], ["N", 0.1671, 0.1709, 0.6009], ["N", 0.3375, 0.5047, 0.6034], ["N", 0.5, 0.8374, 0.6055], ["N", 0.5012, 0.3368, 0.6037], ["N", 0.6624, 0.67, 0.6052], ["N", 0.8349, 0.0006, 0.602], ["N", 0.6634, 0.1638, 0.6016], ["N", 0.8335, 0.5043, 0.6041], ["N", 0.9954, 0.8328, 0.6063], ["N", 0.0022, 0.3386, 0.6014], ["Ga", 0.1655, 0.6664, 0.5604], ["Ga", 0.3339, 0.9999, 0.5604], ["Ga", 0.1663, 0.1669, 0.5593], ["Ga", 0.3348, 0.5008, 0.5605], ["Ga", 0.5007, 0.8347, 0.5614], ["Ga", 0.5002, 0.3343, 0.5606], ["Ga", 0.6661, 0.667, 0.5616], ["Ga", 0.8336, 0.9994, 0.5599], ["Ga", 0.6652, 0.1656, 0.5596], ["Ga", 0.834, 0.5014, 0.561], ["Ga", 0.9989, 0.8327, 0.5618], ["Ga", 0.0008, 0.3347, 0.5594], ["N", 0.0, 0.5, 0.5462], ["N", 0.1667, 0.8333, 0.5462], ["N", 0.0, 0.0, 0.5462], ["N", 0.1667, 0.3333, 0.5462], ["N", 0.3333, 0.6667, 0.5462], ["N", 0.3333, 0.1667, 0.5462], ["N", 0.5, 0.5, 0.5462], ["N", 0.6667, 0.8333, 0.5462], ["N", 0.5, 0.0, 0.5462], ["N", 0.6667, 0.3333, 0.5462], ["N", 0.8333, 0.6667, 0.5462], ["N", 0.8333, 0.1667, 0.5462], ["Ga", 0.0, 0.5, 0.5032], ["Ga", 0.1667, 0.8333, 0.5032], ["Ga", 0.0, 0.0, 0.5032], ["Ga", 0.1667, 0.3333, 0.5032], ["Ga", 0.3333, 0.6667, 0.5032], ["Ga", 0.3333, 0.1667, 0.5032], ["Ga", 0.5, 0.5, 0.5032], ["Ga", 0.6667, 0.8333, 0.5032], ["Ga", 0.5, 0.0, 0.5032], ["Ga", 0.6667, 0.3333, 0.5032], ["Ga", 0.8333, 0.6667, 0.5032], ["Ga", 0.8333, 0.1667, 0.5032], ["N", 0.1667, 0.6667, 0.4891], ["N", 0.3333, 1.0, 0.4891], ["N", 0.1667, 0.1667, 0.4891], ["N", 0.3333, 0.5, 0.4891], ["N", 0.5, 0.8333, 0.4891], ["N", 0.5, 0.3333, 0.4891], ["N", 0.6667, 0.6667, 0.4891], ["N", 0.8333, 1.0, 0.4891], ["N", 0.6667, 0.1667, 0.4891], ["N", 0.8333, 0.5, 0.4891], ["N", 0.0, 0.8333, 0.4891], ["N", 1.0, 0.3333, 0.4891], ["Ga", 0.1667, 0.6667, 0.446], ["Ga", 0.3333, 1.0, 0.446], ["Ga", 0.1667, 0.1667, 0.446], ["Ga", 0.3333, 0.5, 0.446], ["Ga", 0.5, 0.8333, 0.446], ["Ga", 0.5, 0.3333, 0.446], ["Ga", 0.6667, 0.6667, 0.446], ["Ga", 0.8333, 1.0, 0.446], ["Ga", 0.6667, 0.1667, 0.446], ["Ga", 0.8333, 0.5, 0.446], ["Ga", 0.0, 0.8333, 0.446], ["Ga", 1.0, 0.3333, 0.446], ["N", 0.0, 0.5, 0.4319], ["N", 0.1667, 0.8333, 0.4319], ["N", 0.0, 0.0, 0.4319], ["N", 0.1667, 0.3333, 0.4319], ["N", 0.3333, 0.6667, 0.4319], ["N", 0.3333, 0.1667, 0.4319], ["N", 0.5, 0.5, 0.4319], ["N", 0.6667, 0.8333, 0.4319], ["N", 0.5, 0.0, 0.4319], ["N", 0.6667, 0.3333, 0.4319], ["N", 0.8333, 0.6667, 0.4319], ["N", 0.8333, 0.1667, 0.4319], ["Ga", 0.0, 0.5, 0.3888], ["Ga", 0.1667, 0.8333, 0.3888], ["Ga", 0.0, 0.0, 0.3888], ["Ga", 0.1667, 0.3333, 0.3888], ["Ga", 0.3333, 0.6667, 0.3888], ["Ga", 0.3333, 0.1667, 0.3888], ["Ga", 0.5, 0.5, 0.3888], ["Ga", 0.6667, 0.8333, 0.3888], ["Ga", 0.5, 0.0, 0.3888], ["Ga", 0.6667, 0.3333, 0.3888], ["Ga", 0.8333, 0.6667, 0.3888], ["Ga", 0.8333, 0.1667, 0.3888], ["N", 0.1667, 0.6667, 0.3748], ["N", 0.3333, 1.0, 0.3748], ["N", 0.1667, 0.1667, 0.3748], ["N", 0.3333, 0.5, 0.3748], ["N", 0.5, 0.8333, 0.3748], ["N", 0.5, 0.3333, 0.3748], ["N", 0.6667, 0.6667, 0.3748], ["N", 0.8333, 1.0, 0.3748], ["N", 0.6667, 0.1667, 0.3748], ["N", 0.8333, 0.5, 0.3748], ["N", 0.0, 0.8333, 0.3748], ["N", 1.0, 0.3333, 0.3748], ["H", 0.3333, 1.0, 0.3523], ["H", 0.1667, 0.1667, 0.3523], ["H", 0.3333, 0.5, 0.3523], ["H", 0.5, 0.8333, 0.3523], ["H", 0.6667, 0.6667, 0.3523], ["H", 0.6667, 0.1667, 0.3523], ["H", 0.8333, 0.5, 0.3523], ["H", 0.0, 0.8333, 0.3523], ["H", 1.0, 0.3333, 0.3523], ["Ga", 0.002, 0.496, 0.002], ["Ga", 0.1648, 0.8328, 0.9996], ["Ga", 0.0018, 0.005, 0.0014], ["Ga", 0.1664, 0.3351, 0.0037], ["Ga", 0.3302, 0.6603, 0.9989], ["Ga", 0.3399, 0.1646, 0.0008], ["Ga", 0.4954, 0.4919, 0.0014], ["Ga", 0.6687, 0.8255, 0.9973], ["Ga", 0.5033, 0.984, 0.9953], ["Ga", 0.666, 0.3263, 0.0014], ["Ga", 0.8327, 0.6632, 0.0009], ["Ga", 0.8299, 0.1621, 0.0026], ["N", 0.1663, 0.6673, 0.0137], ["N", 0.3385, 0.994, 0.0123], ["N", 0.1719, 0.1672, 0.0147], ["N", 0.3334, 0.4999, 0.0156], ["N", 0.5018, 0.8225, 0.0133], ["N", 0.502, 0.3288, 0.0151], ["N", 0.6646, 0.6593, 0.0137], ["N", 0.8312, 0.9926, 0.0142], ["N", 0.6581, 0.1559, 0.014], ["N", 0.8341, 0.4962, 0.0147], ["N", 0.9983, 0.8343, 0.0137], ["N", 0.9951, 0.3288, 0.0164], ["Ga", 0.1674, 0.6673, 0.057], ["Ga", 0.3353, 0.9989, 0.0561], ["Ga", 0.1678, 0.1667, 0.0576], ["Ga", 0.334, 0.5012, 0.0578], ["Ga", 0.5007, 0.8323, 0.0561], ["Ga", 0.5004, 0.3328, 0.0577], ["Ga", 0.6663, 0.6664, 0.0568], ["Ga", 0.8324, 0.998, 0.0572], ["Ga", 0.6641, 0.1642, 0.0569], ["Ga", 0.8334, 0.4995, 0.0574], ["Ga", 0.0, 0.8334, 0.0571], ["Ga", 0.9989, 0.3328, 0.0584], ["N", 0.0, 0.5, 0.0712], ["N", 0.1667, 0.8333, 0.0712], ["N", 0.0, 0.0, 0.0712], ["N", 0.1667, 0.3333, 0.0712], ["N", 0.3333, 0.6667, 0.0712], ["N", 0.3333, 0.1667, 0.0712], ["N", 0.5, 0.5, 0.0712], ["N", 0.6667, 0.8333, 0.0712], ["N", 0.5, 0.0, 0.0712], ["N", 0.6667, 0.3333, 0.0712], ["N", 0.8333, 0.6667, 0.0712], ["N", 0.8333, 0.1667, 0.0712], ["Ga", 0.0, 0.5, 0.1143], ["Ga", 0.1667, 0.8333, 0.1143], ["Ga", 0.0, 0.0, 0.1143], ["Ga", 0.1667, 0.3333, 0.1143], ["Ga", 0.3333, 0.6667, 0.1143], ["Ga", 0.3333, 0.1667, 0.1143], ["Ga", 0.5, 0.5, 0.1143], ["Ga", 0.6667, 0.8333, 0.1143], ["Ga", 0.5, 0.0, 0.1143], ["Ga", 0.6667, 0.3333, 0.1143], ["Ga", 0.8333, 0.6667, 0.1143], ["Ga", 0.8333, 0.1667, 0.1143], ["N", 0.1667, 0.6667, 0.1284], ["N", 0.3333, 1.0, 0.1284], ["N", 0.1667, 0.1667, 0.1284], ["N", 0.3333, 0.5, 0.1284], ["N", 0.5, 0.8333, 0.1284], ["N", 0.5, 0.3333, 0.1284], ["N", 0.6667, 0.6667, 0.1284], ["N", 0.8333, 1.0, 0.1284], ["N", 0.6667, 0.1667, 0.1284], ["N", 0.8333, 0.5, 0.1284], ["N", 0.0, 0.8333, 0.1284], ["N", 1.0, 0.3333, 0.1284], ["Ga", 0.1667, 0.6667, 0.1715], ["Ga", 0.3333, 1.0, 0.1715], ["Ga", 0.1667, 0.1667, 0.1715], ["Ga", 0.3333, 0.5, 0.1715], ["Ga", 0.5, 0.8333, 0.1715], ["Ga", 0.5, 0.3333, 0.1715], ["Ga", 0.6667, 0.6667, 0.1715], ["Ga", 0.8333, 1.0, 0.1715], ["Ga", 0.6667, 0.1667, 0.1715], ["Ga", 0.8333, 0.5, 0.1715], ["Ga", 0.0, 0.8333, 0.1715], ["Ga", 1.0, 0.3333, 0.1715], ["N", 0.0, 0.5, 0.1856], ["N", 0.1667, 0.8333, 0.1856], ["N", 0.0, 0.0, 0.1856], ["N", 0.1667, 0.3333, 0.1856], ["N", 0.3333, 0.6667, 0.1856], ["N", 0.3333, 0.1667, 0.1856], ["N", 0.5, 0.5, 0.1856], ["N", 0.6667, 0.8333, 0.1856], ["N", 0.5, 0.0, 0.1856], ["N", 0.6667, 0.3333, 0.1856], ["N", 0.8333, 0.6667, 0.1856], ["N", 0.8333, 0.1667, 0.1856], ["Ga", 0.0, 0.5, 0.2286], ["Ga", 0.1667, 0.8333, 0.2286], ["Ga", 0.0, 0.0, 0.2286], ["Ga", 0.1667, 0.3333, 0.2286], ["Ga", 0.3333, 0.6667, 0.2286], ["Ga", 0.3333, 0.1667, 0.2286], ["Ga", 0.5, 0.5, 0.2286], ["Ga", 0.6667, 0.8333, 0.2286], ["Ga", 0.5, 0.0, 0.2286], ["Ga", 0.6667, 0.3333, 0.2286], ["Ga", 0.8333, 0.6667, 0.2286], ["Ga", 0.8333, 0.1667, 0.2286], ["N", 0.1667, 0.6667, 0.2427], ["N", 0.3333, 1.0, 0.2427], ["N", 0.1667, 0.1667, 0.2427], ["N", 0.3333, 0.5, 0.2427], ["N", 0.5, 0.8333, 0.2427], ["N", 0.5, 0.3333, 0.2427], ["N", 0.6667, 0.6667, 0.2427], ["N", 0.8333, 1.0, 0.2427], ["N", 0.6667, 0.1667, 0.2427], ["N", 0.8333, 0.5, 0.2427], ["N", 0.0, 0.8333, 0.2427], ["N", 1.0, 0.3333, 0.2427], ["H", 0.3333, 1.0, 0.2652], ["H", 0.1667, 0.1667, 0.2652], ["H", 0.3333, 0.5, 0.2652], ["H", 0.5, 0.8333, 0.2652], ["H", 0.6667, 0.6667, 0.2652], ["H", 0.6667, 0.1667, 0.2652], ["H", 0.8333, 0.5, 0.2652], ["H", 0.0, 0.8333, 0.2652], ["H", 1.0, 0.3333, 0.2652], ["Ta", 0.324, 0.8561, 0.6855], ["O", 0.896, 0.0306, 0.8073], ["O", 0.1455, 0.8726, 0.9599], ["O", 0.6685, 0.317, 0.7944], ["Ta", 0.64, 0.5492, 0.6934], ["O", 0.2794, 0.986, 0.7915], ["O", 0.4561, 0.9264, 0.7624], ["O", 0.8031, 0.1326, 0.964], ["O", 0.863, 0.2494, 0.9107], ["O", 0.3529, 0.4492, 0.8911], ["Ta", 0.8435, 0.4924, 0.944], ["Be", 0.8892, 0.0777, 0.6656], ["O", 0.5742, 0.0936, 0.9096], ["O", 0.8649, 0.7801, 0.9003], ["Be", 0.9938, 0.3659, 0.8959], ["O", 0.6942, 0.005, 0.7343], ["Be", 0.5847, 0.182, 0.6758], ["O", 0.4927, 0.218, 0.697], ["Be", 0.3244, 0.4127, 0.6754], ["O", 0.7445, 0.4863, 0.7125], ["O", 0.0194, 0.0695, 0.6557], ["O", 0.9832, 0.4599, 0.659], ["O", 0.1306, 0.4422, 0.9141], ["Be", 0.0425, 0.584, 0.7948], ["O", 0.3062, 0.8371, 0.8284], ["Be", 0.478, 0.1354, 0.897], ["O", 0.6854, 0.3054, 0.6543], ["O", 0.8974, 0.5469, 0.784], ["O", 0.8829, 0.8239, 0.8409], ["O", 0.0403, 0.0668, 0.9596], ["Be", 0.4089, 0.1288, 0.7239], ["O", 0.2688, 0.2669, 0.6971], ["Be", 0.795, 0.3992, 0.7742], ["O", 0.9493, 0.4225, 0.8674], ["Ta", 0.6941, 0.7619, 0.9171], ["Be", 0.1303, 0.252, 0.7728], ["O", 0.9516, 0.8183, 0.7788], ["O", 0.1481, 0.1183, 0.7822], ["O", 0.27, 0.3703, 0.7559], ["Be", 0.6133, 1.0, 0.7616], ["O", 0.6893, 0.3769, 0.8544], ["O", 0.1871, 0.353, 0.6556], ["O", 0.4857, 0.8285, 0.6974], ["Be", 0.7493, 0.3542, 0.7179], ["O", 0.4071, 0.2469, 0.8305], ["O", 0.0277, 0.3543, 0.709], ["Ta", 0.0159, 0.8489, 0.872], ["O", 0.7523, 0.9544, 0.9085], ["O", 0.7601, 0.6237, 0.66], ["O", 0.6951, 0.7917, 0.9576], ["Be", 0.8239, 0.3019, 0.6656], ["O", 0.5166, 0.9242, 0.957], ["Be", 0.1932, 0.7023, 0.8485], ["O", 0.8287, 0.4972, 0.9045], ["O", 0.3046, 0.5034, 0.7008], ["Ta", 0.1738, 0.0301, 0.9405], ["O", 0.8852, 0.2624, 0.8167], ["Ta", 0.3512, 0.4959, 0.7949], ["Ta", 0.8772, 0.2073, 0.7273], ["Be", 0.1576, 0.4926, 0.9469], ["O", 0.1371, 0.9886, 0.8402], ["O", 0.3541, 0.6615, 0.7834], ["O", 0.6891, 0.34, 0.9607], ["O", 0.0774, 0.7285, 0.8647], ["Ta", 0.6725, 0.8867, 0.6996], ["O", 0.8439, 0.6452, 0.9605], ["Be", 0.4307, 0.7731, 0.9428], ["O", 0.7037, 0.088, 0.7859], ["O", 0.4879, 0.442, 0.7857], ["O", 0.4888, 0.4514, 0.7241], ["O", 0.6836, 0.7283, 0.7095], ["Be", 0.3703, 0.2235, 0.6826], ["O", 0.0098, 0.5027, 0.96], ["Be", 0.6619, 0.1727, 0.8053], ["O", 0.6682, 0.5823, 0.8276], ["Ta", 0.0416, 0.3761, 0.8374], ["O", 0.4809, 0.4752, 0.6625], ["O", 0.1393, 0.3553, 0.965], ["O", 0.849, 0.1828, 0.6529], ["Ta", 0.4314, 0.3863, 0.9241], ["O", 0.5973, 0.5581, 0.9155], ["O", 0.4892, 0.7316, 0.9137], ["Be", 0.8593, 0.1384, 0.7929], ["O", 0.3668, 0.0393, 0.8748], ["Be", 0.1678, 0.1908, 0.6666], ["O", 0.8699, 0.0635, 0.7001], ["O", 0.3925, 0.1989, 0.7519], ["Be", 0.3187, 0.3954, 0.7215], ["O", 0.1976, 0.8491, 0.6577], ["O", 0.1357, 0.9805, 0.901], ["O", 0.1118, 0.5687, 0.8224], ["Be", 0.1081, 0.2299, 0.9474], ["O", 0.7179, 0.9006, 0.6588], ["O", 0.969, 0.2039, 0.7629], ["Ta", 0.5953, 0.3932, 0.8229], ["O", 0.7474, 0.2384, 0.698], ["O", 0.2885, 0.6571, 0.6561], ["Be", 0.9739, 0.6986, 0.7722], ["Be", 0.4388, 0.3607, 0.7539], ["O", 0.0902, 0.2981, 0.8687], ["O", 0.49, 0.0199, 0.6611], ["Be", 0.8163, 0.4304, 0.8744], ["Ta", 0.0113, 0.9611, 0.8061], ["O", 0.4469, 0.4379, 0.9633], ["Ta", 0.3608, 0.0522, 0.8352], ["O", 0.8086, 0.3269, 0.7468], ["O", 0.6286, 0.7347, 0.8682], ["O", 0.3402, 0.1554, 0.9592], ["Ta", 0.4278, 0.6319, 0.875], ["O", 0.1824, 0.6761, 0.705], ["O", 0.1272, 0.7129, 0.7729], ["O", 0.21, 0.246, 0.922], ["O", 0.478, 0.2661, 0.9083], ["O", 0.2874, 0.6673, 0.8686], ["Be", 0.1861, 0.3521, 0.8978], ["Be", 0.7221, 0.7161, 0.8449], ["Ta", 0.721, 0.0888, 0.9267], ["O", 0.1644, 0.355, 0.8052], ["O", 0.4022, 0.5498, 0.834], ["O", 0.5402, 0.0981, 0.8266], ["O", 0.2934, 0.1666, 0.6539], ["Ta", 0.1559, 0.5208, 0.6837], ["Be", 0.2784, 0.1042, 0.7733], ["O", 0.3249, 0.972, 0.7143], ["Ta", 0.3128, 0.8187, 0.7867], ["O", 0.3033, 0.644, 0.9583]]}, "structure_after_r2scan": {"lattice_angstrom": [[9.567, 5.524, 0.0], [-9.567, 5.524, 0.0], [0.0, 0.0, 45.439]], "sites_fractional": [["Ga", 0.9981, 0.5005, 0.6178], ["Ga", 0.1677, 0.8372, 0.6176], ["Ga", 0.0048, 0.0103, 0.6174], ["Ga", 0.1671, 0.3382, 0.6151], ["Ga", 0.3299, 0.6687, 0.6162], ["Ga", 0.3308, 0.1685, 0.6153], ["Ga", 0.4992, 0.5008, 0.6199], ["Ga", 0.6715, 0.844, 0.6186], ["Ga", 0.5004, 0.0082, 0.6194], ["Ga", 0.6677, 0.3339, 0.6157], ["Ga", 0.8249, 0.6649, 0.6211], ["Ga", 0.8346, 0.1708, 0.6133], ["N", 0.1622, 0.6683, 0.603], ["N", 0.3339, 0.0026, 0.6029], ["N", 0.1675, 0.1723, 0.601], ["N", 0.3381, 0.5058, 0.6033], ["N", 0.5004, 0.8389, 0.6056], ["N", 0.5014, 0.338, 0.6037], ["N", 0.6629, 0.671, 0.6053], ["N", 0.8355, 0.0023, 0.6021], ["N", 0.6639, 0.1653, 0.6016], ["N", 0.834, 0.5059, 0.604], ["N", 0.9958, 0.8343, 0.6064], ["N", 0.0028, 0.34, 0.6015], ["Ga", 0.1653, 0.6665, 0.5604], ["Ga", 0.3339, 0.0002, 0.5604], ["Ga", 0.1663, 0.1671, 0.5593], ["Ga", 0.3348, 0.5008, 0.5604], ["Ga", 0.5008, 0.835, 0.5614], ["Ga", 0.5002, 0.3345, 0.5606], ["Ga", 0.666, 0.6671, 0.5616], ["Ga", 0.8338, 0.9997, 0.5599], ["Ga", 0.6652, 0.1657, 0.5596], ["Ga", 0.8342, 0.5016, 0.5609], ["Ga", 0.9988, 0.8329, 0.5618], ["Ga", 0.001, 0.3349, 0.5595], ["N", 0.0, 0.5, 0.5462], ["N", 0.1667, 0.8333, 0.5462], ["N", 0.0, 0.0, 0.5462], ["N", 0.1667, 0.3333, 0.5462], ["N", 0.3333, 0.6667, 0.5462], ["N", 0.3333, 0.1667, 0.5462], ["N", 0.5, 0.5, 0.5462], ["N", 0.6667, 0.8333, 0.5462], ["N", 0.5, 0.0, 0.5462], ["N", 0.6667, 0.3333, 0.5462], ["N", 0.8333, 0.6667, 0.5462], ["N", 0.8333, 0.1667, 0.5462], ["Ga", 0.0, 0.5, 0.5032], ["Ga", 0.1667, 0.8333, 0.5032], ["Ga", 0.0, 0.0, 0.5032], ["Ga", 0.1667, 0.3333, 0.5032], ["Ga", 0.3333, 0.6667, 0.5032], ["Ga", 0.3333, 0.1667, 0.5032], ["Ga", 0.5, 0.5, 0.5032], ["Ga", 0.6667, 0.8333, 0.5032], ["Ga", 0.5, 0.0, 0.5032], ["Ga", 0.6667, 0.3333, 0.5032], ["Ga", 0.8333, 0.6667, 0.5032], ["Ga", 0.8333, 0.1667, 0.5032], ["N", 0.1667, 0.6667, 0.4891], ["N", 0.3333, 1.0, 0.4891], ["N", 0.1667, 0.1667, 0.4891], ["N", 0.3333, 0.5, 0.4891], ["N", 0.5, 0.8333, 0.4891], ["N", 0.5, 0.3333, 0.4891], ["N", 0.6667, 0.6667, 0.4891], ["N", 0.8333, 1.0, 0.4891], ["N", 0.6667, 0.1667, 0.4891], ["N", 0.8333, 0.5, 0.4891], ["N", 0.0, 0.8333, 0.4891], ["N", 1.0, 0.3333, 0.4891], ["Ga", 0.1667, 0.6667, 0.446], ["Ga", 0.3333, 1.0, 0.446], ["Ga", 0.1667, 0.1667, 0.446], ["Ga", 0.3333, 0.5, 0.446], ["Ga", 0.5, 0.8333, 0.446], ["Ga", 0.5, 0.3333, 0.446], ["Ga", 0.6667, 0.6667, 0.446], ["Ga", 0.8333, 1.0, 0.446], ["Ga", 0.6667, 0.1667, 0.446], ["Ga", 0.8333, 0.5, 0.446], ["Ga", 0.0, 0.8333, 0.446], ["Ga", 1.0, 0.3333, 0.446], ["N", 0.0, 0.5, 0.4319], ["N", 0.1667, 0.8333, 0.4319], ["N", 0.0, 0.0, 0.4319], ["N", 0.1667, 0.3333, 0.4319], ["N", 0.3333, 0.6667, 0.4319], ["N", 0.3333, 0.1667, 0.4319], ["N", 0.5, 0.5, 0.4319], ["N", 0.6667, 0.8333, 0.4319], ["N", 0.5, 0.0, 0.4319], ["N", 0.6667, 0.3333, 0.4319], ["N", 0.8333, 0.6667, 0.4319], ["N", 0.8333, 0.1667, 0.4319], ["Ga", 0.0, 0.5, 0.3888], ["Ga", 0.1667, 0.8333, 0.3888], ["Ga", 0.0, 0.0, 0.3888], ["Ga", 0.1667, 0.3333, 0.3888], ["Ga", 0.3333, 0.6667, 0.3888], ["Ga", 0.3333, 0.1667, 0.3888], ["Ga", 0.5, 0.5, 0.3888], ["Ga", 0.6667, 0.8333, 0.3888], ["Ga", 0.5, 0.0, 0.3888], ["Ga", 0.6667, 0.3333, 0.3888], ["Ga", 0.8333, 0.6667, 0.3888], ["Ga", 0.8333, 0.1667, 0.3888], ["N", 0.1667, 0.6667, 0.3748], ["N", 0.3333, 1.0, 0.3748], ["N", 0.1667, 0.1667, 0.3748], ["N", 0.3333, 0.5, 0.3748], ["N", 0.5, 0.8333, 0.3748], ["N", 0.5, 0.3333, 0.3748], ["N", 0.6667, 0.6667, 0.3748], ["N", 0.8333, 1.0, 0.3748], ["N", 0.6667, 0.1667, 0.3748], ["N", 0.8333, 0.5, 0.3748], ["N", 0.0, 0.8333, 0.3748], ["N", 1.0, 0.3333, 0.3748], ["H", 0.3333, 1.0, 0.3523], ["H", 0.1667, 0.1667, 0.3523], ["H", 0.3333, 0.5, 0.3523], ["H", 0.5, 0.8333, 0.3523], ["H", 0.6667, 0.6667, 0.3523], ["H", 0.6667, 0.1667, 0.3523], ["H", 0.8333, 0.5, 0.3523], ["H", 0.0, 0.8333, 0.3523], ["H", 1.0, 0.3333, 0.3523], ["Ga", 0.0015, 0.4972, 0.0016], ["Ga", 0.165, 0.8334, 0.9993], ["Ga", 0.0024, 0.0055, 0.0011], ["Ga", 0.1672, 0.3362, 0.0038], ["Ga", 0.3309, 0.6618, 0.9984], ["Ga", 0.3406, 0.1657, 0.0005], ["Ga", 0.4966, 0.4935, 0.001], ["Ga", 0.6714, 0.8273, 0.9971], ["Ga", 0.5044, 0.9878, 0.9964], ["Ga", 0.666, 0.3266, 0.0014], ["Ga", 0.8324, 0.6602, 0.9995], ["Ga", 0.8317, 0.1628, 0.0031], ["N", 0.167, 0.6681, 0.0135], ["N", 0.3385, 0.995, 0.0124], ["N", 0.1728, 0.168, 0.0146], ["N", 0.335, 0.5018, 0.0153], ["N", 0.5031, 0.8245, 0.0127], ["N", 0.5022, 0.3299, 0.015], ["N", 0.6664, 0.6605, 0.0132], ["N", 0.8328, 0.993, 0.0145], ["N", 0.66, 0.1572, 0.0144], ["N", 0.834, 0.4954, 0.0149], ["N", 0.9977, 0.8334, 0.0131], ["N", 0.9967, 0.3307, 0.0163], ["Ga", 0.1673, 0.6673, 0.0568], ["Ga", 0.3351, 0.9991, 0.0562], ["Ga", 0.1678, 0.1668, 0.0576], ["Ga", 0.3343, 0.5016, 0.0576], ["Ga", 0.5008, 0.8323, 0.056], ["Ga", 0.5003, 0.333, 0.0576], ["Ga", 0.6668, 0.6665, 0.0565], ["Ga", 0.8326, 0.9979, 0.0573], ["Ga", 0.6644, 0.1647, 0.0571], ["Ga", 0.8334, 0.4995, 0.0574], ["Ga", 0.9994, 0.8331, 0.0567], ["Ga", 0.999, 0.3333, 0.0584], ["N", 0.0, 0.5, 0.0712], ["N", 0.1667, 0.8333, 0.0712], ["N", 0.0, 0.0, 0.0712], ["N", 0.1667, 0.3333, 0.0712], ["N", 0.3333, 0.6667, 0.0712], ["N", 0.3333, 0.1667, 0.0712], ["N", 0.5, 0.5, 0.0712], ["N", 0.6667, 0.8333, 0.0712], ["N", 0.5, 0.0, 0.0712], ["N", 0.6667, 0.3333, 0.0712], ["N", 0.8333, 0.6667, 0.0712], ["N", 0.8333, 0.1667, 0.0712], ["Ga", 0.0, 0.5, 0.1143], ["Ga", 0.1667, 0.8333, 0.1143], ["Ga", 0.0, 0.0, 0.1143], ["Ga", 0.1667, 0.3333, 0.1143], ["Ga", 0.3333, 0.6667, 0.1143], ["Ga", 0.3333, 0.1667, 0.1143], ["Ga", 0.5, 0.5, 0.1143], ["Ga", 0.6667, 0.8333, 0.1143], ["Ga", 0.5, 0.0, 0.1143], ["Ga", 0.6667, 0.3333, 0.1143], ["Ga", 0.8333, 0.6667, 0.1143], ["Ga", 0.8333, 0.1667, 0.1143], ["N", 0.1667, 0.6667, 0.1284], ["N", 0.3333, 1.0, 0.1284], ["N", 0.1667, 0.1667, 0.1284], ["N", 0.3333, 0.5, 0.1284], ["N", 0.5, 0.8333, 0.1284], ["N", 0.5, 0.3333, 0.1284], ["N", 0.6667, 0.6667, 0.1284], ["N", 0.8333, 1.0, 0.1284], ["N", 0.6667, 0.1667, 0.1284], ["N", 0.8333, 0.5, 0.1284], ["N", 0.0, 0.8333, 0.1284], ["N", 1.0, 0.3333, 0.1284], ["Ga", 0.1667, 0.6667, 0.1715], ["Ga", 0.3333, 1.0, 0.1715], ["Ga", 0.1667, 0.1667, 0.1715], ["Ga", 0.3333, 0.5, 0.1715], ["Ga", 0.5, 0.8333, 0.1715], ["Ga", 0.5, 0.3333, 0.1715], ["Ga", 0.6667, 0.6667, 0.1715], ["Ga", 0.8333, 1.0, 0.1715], ["Ga", 0.6667, 0.1667, 0.1715], ["Ga", 0.8333, 0.5, 0.1715], ["Ga", 0.0, 0.8333, 0.1715], ["Ga", 1.0, 0.3333, 0.1715], ["N", 0.0, 0.5, 0.1856], ["N", 0.1667, 0.8333, 0.1856], ["N", 0.0, 0.0, 0.1856], ["N", 0.1667, 0.3333, 0.1856], ["N", 0.3333, 0.6667, 0.1856], ["N", 0.3333, 0.1667, 0.1856], ["N", 0.5, 0.5, 0.1856], ["N", 0.6667, 0.8333, 0.1856], ["N", 0.5, 0.0, 0.1856], ["N", 0.6667, 0.3333, 0.1856], ["N", 0.8333, 0.6667, 0.1856], ["N", 0.8333, 0.1667, 0.1856], ["Ga", 0.0, 0.5, 0.2286], ["Ga", 0.1667, 0.8333, 0.2286], ["Ga", 0.0, 0.0, 0.2286], ["Ga", 0.1667, 0.3333, 0.2286], ["Ga", 0.3333, 0.6667, 0.2286], ["Ga", 0.3333, 0.1667, 0.2286], ["Ga", 0.5, 0.5, 0.2286], ["Ga", 0.6667, 0.8333, 0.2286], ["Ga", 0.5, 0.0, 0.2286], ["Ga", 0.6667, 0.3333, 0.2286], ["Ga", 0.8333, 0.6667, 0.2286], ["Ga", 0.8333, 0.1667, 0.2286], ["N", 0.1667, 0.6667, 0.2427], ["N", 0.3333, 1.0, 0.2427], ["N", 0.1667, 0.1667, 0.2427], ["N", 0.3333, 0.5, 0.2427], ["N", 0.5, 0.8333, 0.2427], ["N", 0.5, 0.3333, 0.2427], ["N", 0.6667, 0.6667, 0.2427], ["N", 0.8333, 1.0, 0.2427], ["N", 0.6667, 0.1667, 0.2427], ["N", 0.8333, 0.5, 0.2427], ["N", 0.0, 0.8333, 0.2427], ["N", 1.0, 0.3333, 0.2427], ["H", 0.3333, 1.0, 0.2652], ["H", 0.1667, 0.1667, 0.2652], ["H", 0.3333, 0.5, 0.2652], ["H", 0.5, 0.8333, 0.2652], ["H", 0.6667, 0.6667, 0.2652], ["H", 0.6667, 0.1667, 0.2652], ["H", 0.8333, 0.5, 0.2652], ["H", 0.0, 0.8333, 0.2652], ["H", 1.0, 0.3333, 0.2652], ["Ta", 0.3258, 0.8626, 0.6856], ["O", 0.8808, 0.0181, 0.8036], ["O", 0.1466, 0.8731, 0.9596], ["O", 0.664, 0.3196, 0.794], ["Ta", 0.6419, 0.553, 0.6934], ["O", 0.2709, 0.9868, 0.7906], ["O", 0.4535, 0.9297, 0.7624], ["O", 0.8083, 0.1275, 0.9647], ["O", 0.8373, 0.2857, 0.9192], ["O", 0.3468, 0.4616, 0.8924], ["Ta", 0.8351, 0.4702, 0.9418], ["Be", 0.8909, 0.082, 0.6658], ["O", 0.5646, 0.094, 0.9081], ["O", 0.8607, 0.797, 0.8995], ["Be", 0.9702, 0.3688, 0.9005], ["O", 0.6923, 0.0096, 0.7337], ["Be", 0.5855, 0.1866, 0.6755], ["O", 0.4949, 0.2243, 0.697], ["Be", 0.3252, 0.4166, 0.6756], ["O", 0.7485, 0.4931, 0.7127], ["O", 0.0204, 0.073, 0.6558], ["O", 0.9838, 0.4629, 0.659], ["O", 0.1141, 0.4282, 0.9143], ["Be", 0.0395, 0.5839, 0.7958], ["O", 0.2941, 0.8381, 0.8286], ["Be", 0.4793, 0.149, 0.8954], ["O", 0.6869, 0.3096, 0.6543], ["O", 0.8946, 0.5476, 0.7848], ["O", 0.8794, 0.8268, 0.8401], ["O", 0.0451, 0.0698, 0.9596], ["Be", 0.4092, 0.135, 0.7238], ["O", 0.2701, 0.2708, 0.6972], ["Be", 0.7926, 0.4011, 0.7743], ["O", 0.9377, 0.4068, 0.8693], ["Ta", 0.6916, 0.7778, 0.9158], ["Be", 0.1292, 0.2588, 0.7731], ["O", 0.9522, 0.8183, 0.7774], ["O", 0.1447, 0.1232, 0.7822], ["O", 0.2701, 0.3769, 0.7562], ["Be", 0.6107, 0.0032, 0.7609], ["O", 0.6834, 0.3706, 0.8542], ["O", 0.1883, 0.3556, 0.6557], ["O", 0.4862, 0.8321, 0.6966], ["Be", 0.7535, 0.361, 0.7179], ["O", 0.4021, 0.2507, 0.8301], ["O", 0.0288, 0.3578, 0.709], ["Ta", 0.0134, 0.8541, 0.8713], ["O", 0.7523, 0.9784, 0.9096], ["O", 0.7619, 0.6281, 0.6602], ["O", 0.6946, 0.7989, 0.9568], ["Be", 0.8258, 0.3064, 0.6655], ["O", 0.5212, 0.9393, 0.9565], ["Be", 0.1844, 0.7018, 0.8484], ["O", 0.8259, 0.5101, 0.9032], ["O", 0.3058, 0.5072, 0.701], ["Ta", 0.1763, 0.0311, 0.9402], ["O", 0.8923, 0.257, 0.8172], ["Ta", 0.3507, 0.501, 0.7946], ["Ta", 0.877, 0.2109, 0.7273], ["Be", 0.1505, 0.4894, 0.9469], ["O", 0.1317, 0.9911, 0.8396], ["O", 0.3539, 0.6683, 0.7848], ["O", 0.6801, 0.3233, 0.9608], ["O", 0.0689, 0.7286, 0.8649], ["Ta", 0.6731, 0.8899, 0.6994], ["O", 0.8345, 0.621, 0.9602], ["Be", 0.4305, 0.7817, 0.9422], ["O", 0.7014, 0.096, 0.7849], ["O", 0.4903, 0.4479, 0.786], ["O", 0.4907, 0.4556, 0.7246], ["O", 0.6837, 0.7315, 0.7096], ["Be", 0.3724, 0.2294, 0.6824], ["O", 0.0095, 0.5014, 0.9598], ["Be", 0.6444, 0.1703, 0.8029], ["O", 0.663, 0.5827, 0.8301], ["Ta", 0.0419, 0.3746, 0.8386], ["O", 0.4816, 0.4776, 0.6626], ["O", 0.1455, 0.3587, 0.9649], ["O", 0.8491, 0.1859, 0.6529], ["Ta", 0.4327, 0.3969, 0.9232], ["O", 0.5921, 0.5746, 0.9138], ["O", 0.4888, 0.7485, 0.9129], ["Be", 0.8557, 0.1392, 0.7922], ["O", 0.3647, 0.0518, 0.8743], ["Be", 0.1692, 0.1942, 0.6665], ["O", 0.8709, 0.0674, 0.7], ["O", 0.3917, 0.2034, 0.7521], ["Be", 0.3208, 0.3999, 0.7218], ["O", 0.1998, 0.8517, 0.6574], ["O", 0.1355, 0.9807, 0.9008], ["O", 0.1031, 0.5677, 0.8241], ["Be", 0.1141, 0.2329, 0.9473], ["O", 0.7184, 0.9028, 0.6586], ["O", 0.9688, 0.2092, 0.7631], ["Ta", 0.5913, 0.3955, 0.8232], ["O", 0.7508, 0.2453, 0.6979], ["O", 0.2891, 0.6567, 0.6558], ["Be", 0.9732, 0.6968, 0.7717], ["Be", 0.4441, 0.3666, 0.7542], ["O", 0.1018, 0.2938, 0.8665], ["O", 0.4906, 0.0253, 0.6609], ["Be", 0.81, 0.4292, 0.8745], ["Ta", 0.0046, 0.9596, 0.8045], ["O", 0.4541, 0.4435, 0.9626], ["Ta", 0.3508, 0.0545, 0.8348], ["O", 0.8084, 0.3314, 0.747], ["O", 0.6279, 0.7505, 0.8676], ["O", 0.3428, 0.1554, 0.959], ["Ta", 0.4255, 0.64, 0.8742], ["O", 0.186, 0.6817, 0.7048], ["O", 0.1247, 0.7093, 0.7729], ["O", 0.2136, 0.2494, 0.9215], ["O", 0.4868, 0.2833, 0.9067], ["O", 0.2806, 0.6693, 0.8688], ["Be", 0.1806, 0.3511, 0.8968], ["Be", 0.7191, 0.7225, 0.8452], ["Ta", 0.7031, 0.093, 0.9299], ["O", 0.1651, 0.3631, 0.8049], ["O", 0.4004, 0.5539, 0.8345], ["O", 0.526, 0.0925, 0.8242], ["O", 0.2947, 0.1699, 0.654], ["Ta", 0.1575, 0.5249, 0.6837], ["Be", 0.2739, 0.1083, 0.7728], ["O", 0.3252, 0.9785, 0.7141], ["Ta", 0.3095, 0.8238, 0.7868], ["O", 0.3055, 0.6512, 0.9577]]}, "definitions": "The barrier for holes is the channel's valence edge less the insulator's, and that for electrons is the insulator's conduction edge less the channel's. By our own rule, the glass's valence edge passes over one filled level for every 20 anions, which in oxides usually puts it 0.2 to 0.7 eV under the highest, and with nitrogen can put it further. Its conduction edge passes over up to as many empty levels that are spread over fewer than ten atoms.", "run_times": ["r²SCAN and HSE06 on the channel's crystal (4 atoms): 11 s on 16 vCPUs (Intel Xeon).", "melt, quench and vibrations of the glass with PET-MAD, 6 runs (117 atoms): 2,863 to 4,003 s each on 4 vCPUs (AMD EPYC).", "r²SCAN relaxation of the glass in the DFT code, 6 runs (117 atoms): 340 to 501 s each on 16 vCPUs (AMD EPYC, Intel Xeon).", "levels of the glass in the DFT code, once with HSE06 and twice with dielectric-dependent PBE0, 6 runs (117 atoms): 192 to 860 s each on 16 vCPUs (AMD EPYC, Intel Xeon).", "melt and quench of the insulator on the channel with PET-MAD, 10 runs (294 atoms): 1,228 to 2,573 s each on 16 vCPUs (AMD EPYC).", "r²SCAN relaxation of the stack in the DFT code, 10 runs (384 atoms): 313 to 788 s each on 16 vCPUs (AMD EPYC, Intel Xeon)."]}